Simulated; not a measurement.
{"formula": "LaP7", "space_group": "P2_1/c", "property": "Bader charges", "method": {"name": "r²SCAN, with Bader's analysis of the density", "program": "our DFT code", "known_error": "In our tests on over 100 crystals, our DFT code's and VASP's mean charges of an element differed by 0.01 e in the median, and by about 0.3 e at most, in perchlorates, where our DFT code's match a calculation with all the electrons."}, "notes": ["Sites are numbered by element in the order of the structure's list, and are given only where an element's atoms differ by 0.05 e or more.", "A Bader charge is not an oxidation state: in a salt it's usually smaller, and in an alloy it also counts how the atoms share the space.", "Our own script averages the atoms' charges, and gives any maximum of the density on a bond between two like atoms of a non-metal or metalloid to those atoms."], "structure": {"cell": {"a": 7.048, "b": 11.763, "c": 10.341, "beta": 129.55}, "sites": [["La", "4e", 0.1137, 0.1511, 0.2159], ["P", "4e", 0.1629, 0.0113, 0.509], ["P", "4e", 0.2684, 0.6002, 0.6803], ["P", "4e", 0.2875, 0.7196, 0.2494], ["P", "4e", 0.2967, 0.6613, 0.0494], ["P", "4e", 0.3146, 0.0353, 0.9094], ["P", "4e", 0.3163, 0.189, 0.0286], ["P", "4e", 0.362, 0.1136, 0.7375]], "relaxed_in": "r²SCAN", "starting_structure": "a calculated one from the Materials Project"}, "values": {"mean_charges_e": {"La": 1.79, "P": -0.26}, "charges_of_unlike_sites_e": {"P1": -0.16, "P2": -0.4, "P3": -0.13, "P4": -0.38, "P5": -0.14, "P6": -0.42, "P7": -0.16}, "mean_basin_volumes_Å3": {"La": 22.1, "P": 20.5}}, "ground_state": {"method": "r²SCAN", "program": "our DFT code", "energy_above_hull_meV_per_atom": 0, "magnetic_order": "none"}, "notes_on_the_results": {"notes": ["The remaining notes are on the crystal's structure and ground state.", "At its size, the gap in r²SCAN is typically 20 to 40% too narrow, by our tests, and can be under half the real one."]}, "run_times": {"this_property": ["Our DFT code, r²SCAN single point with Bader charges (32 atoms, 72 k-points): 20 s on 16 vCPUs (AMD EPYC)."]}}